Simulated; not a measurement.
{"formula": "K3BP2", "space_group": "C2/c", "property": "electronic permittivity and Born charges", "method": {"name": "HSE06 perturbation theory, with the ions held, on the structure from r²SCAN+rVV10", "program": "dft", "known_error": "In our tests of HSE06 on 19 crystals without moments, the electronic permittivity was typically 2% from the measured one, and at worst 35% too low."}, "notes": ["The indices and the reflectance, at normal incidence, hold well below the gap and above the vibrations, and the polarisability is by Clausius and Mossotti's relation. A single permittivity is a mean over directions, and the single index and the reflectance follow from the mean electronic permittivity. The principal indices are listed lowest first, and the birefringence is their spread.", "Tensors have x along a and y in the plane of a and b, and a Born tensor is that of the atom at its site's listed position, with a row for each direction of the field. An element's sites are numbered in the structure's order.", "The structure's stability wasn't tested in HSE06.", "The remaining notes are on the crystal's structure and ground state.", "The gap in r²SCAN+rVV10 is typically 20 to 30% too narrow, by our tests."], "structure": {"cell": {"a": 9.245, "b": 8.787, "c": 8.996, "beta": 111.52}, "sites": [["K", "4e", 0, 0.152, 0.25], ["K", "8f", 0.2049, 0.4492, 0.9829], ["B", "4e", 0, 0.7826, 0.25], ["P", "8f", 0.1279, 0.2217, 0.6443]], "relaxed_in": "r²SCAN+rVV10", "starting_structure": "a measured one from the Crystallography Open Database"}, "values": {"electronic_permittivity": 4.03, "refractive_index": 2.01, "principal_refractive_indices": [1.836, 1.842, 2.311], "birefringence": 0.475, "reflectance_below_the_gap": 0.112, "electronic_polarisability_Å3_per_formula_unit": 20.4, "electronic_permittivity_tensor": [[4.88, 0, -0.83], [0, 3.37, 0], [-0.83, 0, 3.85]], "born_charges_e": [{"site": "K1", "mean": 1.2, "tensor": [[1.29, 0, -0.14], [0, 1.08, 0], [-0.09, 0, 1.22]]}, {"site": "K2", "mean": 1.04, "tensor": [[0.97, 0.02, 0.11], [0.03, 1.11, 0.05], [0.09, 0.07, 1.03]]}, {"site": "B", "mean": 0.79, "tensor": [[2.83, 0, -2.12], [0, -0.86, 0], [-2.1, 0, 0.42]]}, {"site": "P", "mean": -2.03, "tensor": [[-3.03, -0.11, 1.02], [-0.03, -1.22, -0.01], [1.0, 0.04, -1.84]]}]}, "ground_state": {"method": "r²SCAN+rVV10", "program": "dft", "energy_above_hull_meV_per_atom": 0, "magnetic_order": "none"}, "run_times": {"this_property": ["HSE06 single point (12 atoms, 12 k-points): 6 s on 16 vCPUs (AMD EPYC).", "HSE06 DFPT permittivity and Born charges with their ground state (12 atoms, 12 k-points, further k-points of its own for the field's response): 1.9 min on 16 vCPUs (Intel Xeon).", "Together these used 31 vCPU-minutes."]}}